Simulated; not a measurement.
{"material": "amorphous SiO₂/largely crystalline HfO₂ with an oxide layer of 75% Ta and 25% Nb", "family": "dipole layers between amorphous silica and largely crystalline hafnia", "design": {"dopant": "Ta", "codopant": "Nb", "share": 25}, "added_cations_1e14_per_cm2": {"Nb": 1.81, "Ta": 5.44}, "method": "Learned potentials made this structure. NEP89 quenched the two films, and PET-MAD relaxed them, and then, with every mass set to 25 u, melted the middle of the stack at 5000 K, held it at 3200 K for 4.5 ps, cooled it to 1400 K in 9 ps and then to 100 K, and relaxed it. r²SCAN at 500 eV (PAW, Γ point, dipole correction) then relaxed it for up to 12 steps, towards 0.12 eV/Å. Atoms tagged 0 stayed where the potentials put them, and those tagged 2 moved as one body. The undoped stacks' and crystalline oxides' values were calculated beforehand in the DFT code, with the same PAW files. A threshold shift is the vacuum step of a blank, which is the same stack with a layer of HfO₂, less this stack's.", "check_against_measurements": "This method missed its check: for six elements, differences between mean shifts were 0.32 V off, where 0.25 was allowed and predicting no change gives 0.44. That supports a large change's direction, and not its size. The other quantities are unchecked. No measured shift was compared for Nb.", "limits": "There is no silicon channel, gate metal or fixed charge, and the layer was put at the interface by hand. The potentials have no explicit long-range electrostatics. PET-MAD's energies favour large dipoles more than r²SCAN's do, so it probably exaggerates differences between layers. The slab's free faces can set its gap. The melt's height is fixed by an assumed volume for each oxide, which the added thickness mostly repeats.", "note": "This is one small glass. Its step scatters from glass to glass by 0.6 to 1.2 V, depending on the layer, so only the mean of many is a prediction. A state's shares are as the DFT code divides it among the atoms, and another division would give other shares.", "zero_of_the_shifts": "The blank only adds HfO₂ to HfO₂, which should shift nothing, yet its vacuum step lies 0.26 ± 0.05 V from that of the stack with no layer, for an unknown cause. So the zero of these shifts is unsure by about that much, and those from the blank were mostly more negative than the measured ones. This layer's mean shift is negative from the blank and positive from the stack with no layer, so the calculation doesn't show which way it moves a threshold.", "threshold_shift_of_all_cells_V": {"mean": -0.196, "standard_error": 0.076, "cells": 127, "mean_from_the_stack_with_no_layer": 0.067}, "r2SCAN": {"vacuum_step_hafnia_less_silica_eV": 0.925, "slab_gap_eV": 2.716, "highest_filled_state_shares": {"O": 0.95, "Si": 0.0, "Hf": 0.03, "Nb": 0.01, "Ta": 0.01}, "lowest_empty_state_shares": {"O": 0.58, "Si": 0.42, "Hf": 0.0, "Nb": 0.0, "Ta": 0.0}, "threshold_shift_V": -2.277, "largest_force_left_eV_per_angstrom": 0.354, "dopants": {"Nb": {"effective_coordination_number": 4.42, "oxygen_bond_angstrom": 1.925, "share_of_its_oxygens_on_Si": 0.11, "share_of_its_oxygens_on_Hf": 0.44}, "Ta": {"effective_coordination_number": 5.18, "oxygen_bond_angstrom": 1.942, "share_of_its_oxygens_on_Si": 0.14, "share_of_its_oxygens_on_Hf": 0.61}}, "Si_O_Si_bridges": 45, "oxygens_on_one_Si": 5, "O_O_bonds": 0}, "structure_from_the_learned_potentials": {"cell_angstrom": [10.5, 10.5, 30.0], "elements": "O O O O Si O O Si O Si O Si O O O O O Si Si O O Si Si Si O Si O O O Si O O O Si Si O O O Si O Si O O Si O Si O O Si O O O O O Si O O O O O O Si O Si Si O O O Si O O Si O O Hf O O O O O Hf O Hf Hf O O O Hf Hf O Hf Hf O O Hf Hf O O O O O O O O O Hf O O Hf Hf O O O O O O O Hf O O O Hf Hf Hf O Hf Hf O O O Hf O O O Hf O O O Hf O Hf O Hf O O Nb O O Ta Nb O Ta O O O Ta O O Ta O O O O O O O O O O O Ta Ta", "tags": "1110101011001110101010100111111101010000011100000000000110011100111100011122121222121121222221111111221212212122121121211121112222122112211121221111111111111111111111111111", "positions_angstrom": [[2.658, 4.494, 15.174], [7.667, 8.394, 9.781], [9.413, 2.574, 12.163], [5.884, 2.443, 5.709], [0.397, 2.19, 11.685], [0.564, 1.267, 5.624], [6.994, 1.841, 12.346], [8.22, 1.629, 8.509], [0.575, 9.529, 9.909], [4.236, 5.044, 10.575], [4.979, 0.571, 7.474], [3.121, 4.092, 7.892], [6.62, 9.676, 12.032], [0.632, 0.639, 12.096], [6.235, 0.502, 18.531], [8.508, 2.124, 5.469], [9.193, 9.322, 11.707], [9.2, 8.319, 6.086], [1.686, 8.856, 9.044], [8.0, 7.351, 5.48], [5.705, 1.178, 9.817], [5.835, 0.018, 8.727], [7.749, 8.628, 11.418], [1.862, 1.843, 8.986], [3.276, 1.653, 5.84], [4.439, 7.724, 9.279], [8.3, 2.079, 10.021], [3.2, 4.911, 9.306], [9.861, 5.384, 11.986], [0.305, 4.714, 13.144], [7.587, 4.329, 11.367], [1.282, 8.662, 12.29], [7.012, 6.582, 7.757], [8.467, 5.72, 11.284], [3.934, 6.487, 6.379], [2.976, 8.348, 9.791], [9.583, 1.3, 7.706], [5.411, 6.386, 5.684], [4.66, 1.943, 6.659], [0.157, 7.94, 5.437], [6.974, 6.236, 6.156], [7.424, 4.866, 16.264], [3.166, 1.7, 9.893], [7.986, 2.74, 11.468], [1.915, 0.639, 7.895], [9.534, 1.0, 6.102], [1.792, 3.168, 8.024], [2.84, 7.321, 5.52], [8.152, 7.243, 8.717], [7.395, 0.229, 8.321], [2.162, 9.77, 5.634], [4.149, 7.168, 7.82], [7.429, 4.682, 5.838], [3.195, 5.057, 6.604], [1.643, 8.293, 6.017], [4.591, 1.176, 12.007], [4.97, 6.511, 10.211], [9.048, 9.944, 5.835], [7.467, 2.858, 7.751], [8.747, 6.078, 9.687], [4.945, 3.57, 10.623], [5.98, 0.61, 12.702], [4.41, 3.12, 7.748], [1.981, 0.748, 6.249], [4.58, 1.982, 10.627], [0.667, 2.094, 10.053], [5.313, 9.066, 9.164], [1.153, 3.397, 12.473], [7.337, 3.072, 6.143], [9.196, 7.953, 7.689], [1.437, 8.235, 7.614], [0.256, 9.65, 11.592], [0.038, 8.54, 17.463], [8.106, 9.095, 18.689], [2.309, 0.406, 24.135], [0.557, 6.804, 24.559], [4.094, 8.476, 20.904], [2.312, 9.652, 22.551], [0.616, 3.155, 20.787], [5.81, 9.66, 22.547], [9.308, 0.407, 24.133], [5.81, 7.133, 22.748], [0.63, 6.982, 18.608], [5.809, 0.41, 24.132], [5.058, 9.359, 16.166], [0.791, 3.347, 17.042], [5.809, 1.883, 22.742], [7.693, 1.826, 19.414], [7.56, 8.246, 23.031], [7.56, 4.364, 24.504], [5.809, 5.659, 24.136], [0.561, 2.992, 23.033], [4.06, 4.363, 24.508], [9.116, 5.874, 18.21], [6.722, 9.355, 17.232], [9.182, 9.538, 20.42], [4.237, 0.466, 20.318], [2.515, 3.234, 18.742], [2.013, 0.782, 19.223], [2.463, 9.629, 15.911], [0.559, 4.362, 24.504], [9.31, 7.128, 22.738], [0.175, 9.493, 14.552], [7.562, 6.806, 24.558], [9.196, 3.195, 18.874], [7.56, 2.996, 23.03], [2.309, 7.125, 22.745], [7.506, 0.446, 20.84], [4.058, 8.244, 23.035], [9.387, 4.561, 20.35], [7.56, 9.614, 24.506], [0.558, 9.612, 24.502], [7.602, 3.199, 20.935], [2.309, 1.875, 22.744], [7.418, 8.326, 20.935], [7.667, 5.679, 20.495], [4.057, 6.805, 24.563], [4.089, 7.123, 19.114], [9.31, 1.878, 22.744], [5.686, 8.411, 18.94], [7.095, 7.341, 17.154], [0.527, 2.024, 18.627], [4.059, 2.996, 23.033], [5.843, 4.514, 20.402], [2.472, 5.718, 18.629], [2.43, 9.722, 20.394], [2.309, 5.656, 24.137], [5.809, 4.411, 22.549], [4.059, 1.555, 24.559], [4.061, 9.613, 24.508], [4.148, 1.909, 18.925], [7.558, 1.557, 24.557], [9.307, 9.656, 22.548], [9.519, 7.564, 19.813], [5.884, 9.775, 20.419], [9.31, 4.405, 22.547], [0.559, 1.553, 24.562], [5.953, 5.819, 18.799], [2.364, 4.482, 20.413], [9.976, 4.445, 14.515], [9.309, 5.658, 24.13], [9.564, 0.757, 19.386], [0.56, 8.241, 23.03], [2.312, 4.404, 22.552], [1.442, 5.817, 13.371], [9.243, 5.445, 16.066], [5.032, 5.618, 14.758], [5.907, 2.974, 19.055], [3.309, 5.735, 13.883], [5.563, 5.609, 16.626], [0.81, 5.902, 16.817], [7.717, 7.118, 19.038], [0.182, 0.898, 16.948], [7.746, 7.06, 11.939], [3.175, 7.579, 14.17], [2.003, 9.087, 14.108], [4.332, 6.943, 17.088], [2.32, 8.213, 19.036], [4.043, 0.201, 15.505], [3.067, 0.013, 13.702], [5.587, 0.55, 14.252], [4.04, 3.172, 20.846], [0.614, 5.641, 20.279], [3.949, 1.419, 16.914], [4.09, 5.694, 20.587], [4.338, 4.291, 17.112], [8.187, 10.118, 16.111], [3.742, 5.269, 12.079], [9.122, 6.989, 15.344], [0.61, 9.088, 20.938], [10.022, 9.84, 16.287], [2.215, 4.509, 17.029]]}, "structure_after_r2SCAN": {"cell_angstrom": [10.5, 10.5, 30.0], "elements": "O O O O Si O O Si O Si O Si O O O O O Si Si O O Si Si Si O Si O O O Si O O O Si Si O O O Si O Si O O Si O Si O O Si O O O O O Si O O O O O O Si O Si Si O O O Si O O Si O O Hf O O O O O Hf O Hf Hf O O O Hf Hf O Hf Hf O O Hf Hf O O O O O O O O O Hf O O Hf Hf O O O O O O O Hf O O O Hf Hf Hf O Hf Hf O O O Hf O O O Hf O O O Hf O Hf O Hf O O Nb O O Ta Nb O Ta O O O Ta O O Ta O O O O O O O O O O O Ta Ta", "tags": "1110101011001110101010100111111101010000011100000000000110011100111100011122121222121121222221111111221212212122121121211121112222122112211121221111111111111111111111111111", "positions_angstrom": [[2.807, 3.87, 14.952], [7.71, 8.391, 9.783], [9.505, 2.445, 12.147], [5.884, 2.443, 5.709], [0.495, 2.099, 11.684], [0.564, 1.267, 5.624], [7.045, 1.83, 12.335], [8.22, 1.629, 8.509], [0.594, 9.533, 9.896], [4.309, 4.99, 10.499], [4.979, 0.571, 7.474], [3.121, 4.092, 7.892], [6.686, 9.676, 11.939], [0.802, 0.561, 12.119], [6.524, -0.641, 18.439], [8.508, 2.124, 5.469], [9.284, 9.331, 11.724], [9.2, 8.319, 6.086], [1.688, 8.802, 9.068], [8.0, 7.351, 5.48], [5.693, 1.118, 9.852], [5.835, 0.018, 8.727], [7.846, 8.63, 11.416], [1.862, 1.843, 8.986], [3.276, 1.653, 5.84], [4.467, 7.712, 9.278], [8.3, 2.099, 10.01], [3.222, 4.918, 9.279], [10.044, 5.4, 11.939], [0.493, 4.669, 13.078], [7.744, 4.324, 11.426], [1.39, 8.476, 12.111], [7.012, 6.582, 7.757], [8.607, 5.718, 11.291], [3.934, 6.487, 6.379], [3.012, 8.337, 9.772], [9.583, 1.3, 7.706], [5.411, 6.386, 5.684], [4.66, 1.943, 6.659], [0.157, 7.94, 5.437], [6.974, 6.236, 6.156], [7.664, 4.052, 15.825], [3.177, 1.752, 9.901], [8.076, 2.718, 11.496], [1.915, 0.639, 7.895], [9.534, 1.0, 6.102], [1.792, 3.168, 8.024], [2.84, 7.321, 5.52], [8.152, 7.243, 8.717], [7.395, 0.229, 8.321], [2.162, 9.77, 5.634], [4.149, 7.168, 7.82], [7.429, 4.682, 5.838], [3.195, 5.057, 6.604], [1.643, 8.293, 6.017], [4.632, 1.244, 12.051], [5.002, 6.487, 10.199], [9.048, 9.944, 5.835], [7.467, 2.858, 7.751], [8.782, 6.074, 9.67], [5.082, 3.55, 10.47], [6.042, 0.58, 12.66], [4.41, 3.12, 7.748], [1.981, 0.748, 6.249], [4.605, 1.992, 10.634], [0.656, 1.998, 10.035], [5.354, 9.039, 9.117], [1.282, 3.367, 12.326], [7.337, 3.072, 6.143], [9.196, 7.953, 7.689], [1.437, 8.235, 7.614], [0.374, 9.58, 11.613], [0.481, 7.514, 17.42], [8.466, 7.982, 18.463], [2.672, -0.791, 23.99], [0.919, 5.608, 24.414], [4.445, 7.301, 20.753], [2.675, 8.456, 22.405], [0.964, 2.023, 20.68], [6.172, 8.463, 22.402], [9.671, -0.79, 23.988], [6.172, 5.936, 22.603], [0.984, 5.93, 18.51], [6.172, -0.787, 23.986], [5.465, 8.597, 15.758], [1.342, 2.08, 16.712], [6.172, 0.686, 22.596], [8.057, 0.665, 19.266], [7.923, 7.05, 22.886], [7.922, 3.167, 24.359], [6.172, 4.462, 23.99], [0.923, 1.795, 22.888], [4.423, 3.166, 24.362], [9.341, 4.866, 17.965], [6.912, 8.277, 17.094], [9.537, 8.397, 20.257], [4.559, -0.689, 20.248], [2.834, 2.163, 18.615], [2.363, -0.33, 19.084], [2.731, 8.937, 15.703], [0.922, 3.165, 24.359], [9.672, 5.931, 22.593], [0.439, 8.657, 14.473], [7.925, 5.61, 24.412], [9.584, 2.074, 18.707], [7.923, 1.8, 22.885], [2.672, 5.928, 22.599], [7.858, -0.71, 20.69], [4.421, 7.048, 22.889], [9.754, 3.354, 20.265], [7.922, 8.417, 24.36], [0.92, 8.415, 24.356], [7.976, 2.026, 20.778], [2.672, 0.678, 22.598], [7.756, 7.174, 20.761], [8.02, 4.511, 20.298], [4.42, 5.608, 24.418], [4.434, 5.988, 19.01], [9.673, 0.681, 22.598], [6.06, 7.266, 18.823], [7.386, 6.251, 16.96], [0.868, 0.868, 18.394], [4.421, 1.799, 22.887], [6.206, 3.371, 20.242], [2.814, 4.639, 18.464], [2.772, 8.59, 20.262], [2.672, 4.459, 23.991], [6.171, 3.214, 22.404], [4.421, 0.358, 24.414], [4.423, 8.417, 24.363], [4.439, 0.8, 18.9], [7.921, 0.36, 24.411], [9.67, 8.459, 22.402], [9.823, 6.414, 19.672], [6.216, 8.648, 20.314], [9.673, 3.208, 22.401], [0.922, 0.356, 24.417], [6.261, 4.699, 18.61], [2.681, 3.351, 20.274], [10.151, 4.146, 14.345], [9.672, 4.461, 23.985], [9.942, -0.343, 19.341], [0.923, 7.045, 22.885], [2.674, 3.207, 22.406], [1.607, 5.758, 13.487], [9.364, 4.921, 15.96], [5.284, 4.864, 14.539], [6.243, 1.855, 18.911], [3.559, 5.208, 13.847], [5.856, 4.668, 16.41], [0.992, 4.777, 16.765], [8.0, 6.035, 18.92], [0.241, -0.273, 16.86], [7.89, 7.06, 11.94], [3.676, 7.042, 14.092], [2.272, 8.358, 13.931], [4.691, 6.03, 16.931], [2.709, 7.109, 18.892], [4.346, -0.538, 15.339], [3.388, -0.731, 13.502], [5.728, 0.347, 14.197], [4.378, 2.011, 20.703], [0.933, 4.499, 20.115], [4.281, 0.494, 16.864], [4.441, 4.528, 20.44], [4.576, 3.35, 16.778], [8.332, 9.059, 15.978], [3.733, 5.026, 11.968], [9.489, 6.588, 15.402], [0.962, 7.892, 20.763], [10.153, 8.623, 16.166], [2.5, 3.474, 16.825]]}, "run_times": ["melt and quench of 2 cells with the learned potential PET-MAD, 64 runs (172 atoms): 3,466 to 6,627 s each on 4 vCPUs (AMD EPYC, Intel Xeon).", "r²SCAN relaxation, 128 runs (172 atoms): 137 to 808 s each on 16 vCPUs (AMD EPYC, Intel Xeon).", "HSE06 single point, 4 runs (172 atoms): 474 to 618 s each on 16 vCPUs (AMD EPYC)."]}